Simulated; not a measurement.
{"formula": "ZrFe2", "space_group": "Fd-3m", "property": "phonon-limited electrical resistivity", "method": {"name": "Harmonic phonons and their coupling to each spin's electrons by linear response in PBEsol, without spin–orbit coupling, and then the Boltzmann equation with the spins held in the ground state's order, whose result our own script scales to the converged plasma energies", "program": "dft", "known_error": "It leaves out magnons and disorder of the spins, and in our tests it gave 0.24 to 0.79 times the measured resistivities of seven magnets that are ordered at 300 K, and Fe's current a polarisation of 21%, against 77% measured in a film (arXiv:2412.20531)."}, "notes": ["The mesh of phonons stands for a supercell 12 Å wide.", "The current is shared between the spins by Ziman's formula, as if only phonons scattered, and no collision flipped a spin.", "Magnons and disorder of the spins are left out. They add to the resistivity and mix the two spins' currents, the more so the nearer the ordering temperature is, which isn't calculated here.", "A magnet's phonons are interpolated plainly, with no correction from the mesh for the Fermi surface, which can put λ a fifth or more off.", "These numbers are for spins that are held in order, which can itself make directions differ. If the real crystal orders only below 300 K, or not at all, then at 300 K its current isn't polarised, and any disordered moments may scatter more than the phonons do.", "It's in PBEsol since we don't run r²SCAN's linear response on magnets.", "The remaining notes are on the crystal's structure and ground state.", "r²SCAN can give a metal moments that are too large, or that the real one lacks, and can choose the wrong order."], "caution": "Some of these results are doubtful; see the notes after them.", "structure": {"origin_choice": 2, "cell": {"a": 7.101}, "sites": [["Zr", "8a", 0.125, 0.125, 0.125], ["Fe", "16d", 0.5, 0.5, 0.5]], "relaxed_in": "r²SCAN", "starting_structure": "a measured one from the Crystallography Open Database"}, "values": {"resistivity_300K_microohm_cm": 26, "current_weighted_mean_free_path_300K_nm": 5.8, "currents_spin_polarisation_towards_the_majority_percent": 38, "carriers_by_spin": {"majority": {"plasma_energy_eV": 2.7, "states_at_fermi_level_per_eV_per_atom": 0.29, "electron_phonon_coupling_lambda": 0.24, "transport_electron_phonon_coupling": 0.25}, "minority": {"plasma_energy_eV": 2.6, "states_at_fermi_level_per_eV_per_atom": 0.46, "electron_phonon_coupling_lambda": 0.53, "transport_electron_phonon_coupling": 0.51}}}, "measured": ["The measured Curie temperature is 631 K, by perturbed angular correlation, on a polycrystal (Motta et al., Physical Review B, 1999)."], "ground_state": {"method": "r²SCAN", "program": "dft", "energy_above_hull_meV_per_atom": 0, "magnetic_order": "ferrimagnetic"}, "notes_on_the_results": {"notes": ["The values aren't for the structure given, but for the one to which it relaxes again in PBEsol, where its volume is 7.3% smaller. The moments within its atoms' spheres are 34% below the ground state's, and its net moment is 2.92 μB per formula unit, against the ground state's 3.56.", "Any mean free path isn't scaled to the converged plasma energies, and its convergence wasn't checked. With an eighth of the points on the mesh for the Fermi surface, the resistivity differs by 2%. For a spin that carries much of the current, the density of states on the mesh for the Fermi surface is 4% above the converged one, so λ is probably about as much too high. The phonons' own mesh wasn't refined. At q = (0.5, 0.5, 0.5) in the reciprocal axes of the cell that is given, where a distortion would double the primitive cell, the phonons are merely interpolated, so an instability there could be missed."]}, "run_times": {"this_property": ["PBEsol single point, 2 runs (6 atoms, spin-polarised): 4 s (5×5×5 k-mesh) and 12 s (10×10×10 k-mesh) on 4 vCPUs (AMD EPYC).", "PBEsol relaxation (6 atoms, 432 k-points, spin-polarised, 6 steps): 15 s on 4 vCPUs (AMD EPYC).", "PBEsol DFPT electron–phonon coupling with its ground state and Boltzmann resistivity (6 atoms, 432 k-points, 16-point q-mesh, 8,192-point fine k- and q-mesh, spin-polarised): 13 min on 16 vCPUs (AMD EPYC).", "Together these used 3.6 vCPU-hours."]}}